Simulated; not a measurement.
{"formula": "AuGe13Si17P", "space_group": "P1", "property": "Bader charges", "method": {"name": "r²SCAN, with Bader's analysis of the density", "program": "our DFT code", "known_error": "In our tests on over 100 crystals, our DFT code's and VASP's mean charges of an element differed by 0.01 e in the median, and by about 0.3 e at most, in perchlorates, where our DFT code's match a calculation with all the electrons."}, "notes": ["Sites are numbered by element in the order of the structure's list, and are given only where an element's atoms differ by 0.05 e or more.", "A Bader charge is not an oxidation state: in a salt it's usually smaller, and in an alloy it also counts how the atoms share the space.", "Our own script averages the atoms' charges, and gives any maximum of the density on a bond between two like atoms of a non-metal or metalloid to those atoms.", "Electrons between the atoms, as in an electride, count as an atom's unless the density has a maximum there.", "The values leave out spin–orbit coupling."], "structure": {"cell": {"a": 6.831, "b": 10.296, "c": 10.346, "alpha": 80.56, "beta": 83.83, "gamma": 70.84}, "sites": [["Au", "1a", 0.0034, 0.0049, -0.005], ["Ge", "1a", 0.3565, 0.8038, 0.344], ["Ge", "1a", 0.3635, 0.6721, 0.7182], ["Ge", "1a", 0.3692, 0.2925, 0.8546], ["Ge", "1a", 0.4917, 0.6893, 0.9284], ["Ge", "1a", 0.4893, 0.1863, 0.4257], ["Ge", "1a", 0.5046, 0.0543, 0.7997], ["Ge", "1a", 0.4922, 0.5622, 0.3017], ["Ge", "1a", 0.862, 0.3551, 0.6631], ["Ge", "1a", 0.8719, 0.6062, 0.9118], ["Ge", "1a", 0.8796, 0.9657, 0.793], ["Ge", "1a", 0.9882, 0.3609, 0.8744], ["Ge", "1a", 0.9936, 0.1164, 0.6134], ["Ge", "1a", 0.9911, 0.5029, 0.487], ["Si", "1a", 0.3542, 0.5514, 0.1014], ["Si", "1a", 0.3545, 0.1755, 0.2206], ["Si", "1a", 0.3652, 0.0419, 0.599], ["Si", "1a", 0.3649, 0.4213, 0.4762], ["Si", "1a", 0.4893, 0.434, 0.6765], ["Si", "1a", 0.4862, 0.3182, 0.0578], ["Si", "1a", 0.4931, 0.8148, 0.5462], ["Si", "1a", 0.4897, 0.9431, 0.1695], ["Si", "1a", 0.8508, 0.2307, 0.0569], ["Si", "1a", 0.8521, 0.87, 0.1596], ["Si", "1a", 0.8608, 0.7379, 0.5298], ["Si", "1a", 0.8637, 0.1113, 0.4085], ["Si", "1a", 0.8665, 0.4896, 0.2841], ["Si", "1a", 0.9814, 0.8818, 0.3591], ["Si", "1a", 0.9908, 0.7431, 0.729], ["Si", "1a", 0.9869, 0.6354, 0.1143], ["Si", "1a", 0.9865, 0.2574, 0.2429], ["P", "1a", 0.3767, 0.9224, 0.975]], "relaxed_in": "r²SCAN", "starting_structure": "a calculated one from the Open Quantum Materials Database"}, "values": {"mean_charges_e": {"Au": -0.87, "Ge": -0.15, "Si": 0.21, "P": -0.81}, "charges_of_unlike_sites_e": {"Ge1": -0.25, "Ge2": -0.27, "Ge3": -0.18, "Ge4": 0.09, "Ge5": -0.33, "Ge6": 0.1, "Ge7": -0.27, "Ge8": -0.09, "Ge9": -0.18, "Ge10": 0.01, "Ge11": -0.09, "Ge12": -0.18, "Ge13": -0.28, "Si1": 0.16, "Si2": 0.07, "Si3": 0.25, "Si4": 0.26, "Si5": 0.26, "Si6": 0.1, "Si7": 0.17, "Si8": 0.54, "Si9": 0.44, "Si10": 0.44, "Si11": 0.11, "Si12": 0.16, "Si13": 0.16, "Si14": 0.08, "Si15": 0.27, "Si16": 0.09, "Si17": 0.04}, "mean_basin_volumes_Å3": {"Au": 27.6, "Ge": 22.6, "Si": 19.6, "P": 23.3}}, "ground_state": {"method": "r²SCAN", "program": "our DFT code", "energy_above_hull_meV_per_atom": 57, "magnetic_order": "none"}, "run_times": {"this_property": ["Our DFT code, r²SCAN single point with Bader charges (32 atoms, 160 k-points): 98 s on 16 vCPUs (Intel Xeon)."]}}